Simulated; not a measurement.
{"series": "Ir(cod)(Cp)* → Ir(Cp)* + cod* (cod is 1,5-cyclooctadiene, C8H12) (Cp is cyclopentadienyl, C5H5), on the clean faces of conductors", "what_changes": "the face", "about": "These values are gathered from the members' own records, and the series may have further members that aren't given here. A pair of members is compared in the methods that have both. The methods disagree on it if two put it in opposite orders, each by more than any stated margin, and it's otherwise too close to tell if one is within that margin. Signs are counted likewise. A percentage is null where the mean size is within the margin. Agreement between methods doesn't show that they're right.", "quantities": [{"quantity": "the reaction's energy, in eV", "methods_and_checks": ["Plane-wave PAW DFT. rev-vdW-DF2 made the structures and vibrations, from starts that learned potentials proposed, and r²SCAN+rVV10, optB88-vdW and RPBE are single points on those structures. optB88-vdW is close kin to rev-vdW-DF2, so their agreement shows little, and RPBE has no dispersion, so it binds large fragments too weakly. A star marks what is adsorbed. Each fragment is alone in its cell on a clean face, where a film that grows is crowded and rough. Energies are electronic, with no zero-point energy unless they say so. Against 9 binding energies of H, O and small molecules on Ru, Rh and Ir, derived from measurements, the mean absolute error was 0.33 eV (29% of the mean size) in rev-vdW-DF2, 0.49 (43%) in r²SCAN+rVV10, 0.33 (29%) in optB88-vdW and 0.29 (25%) in RPBE. In rev-vdW-DF2, all of them were too strong. RPBE's error is mostly that of NH₃ and two alkanes, which it binds too weakly or not at all. In rev-vdW-DF2, 7 differences between them of over 0.2 eV (0.61 on average) were 25% off, and 100% had the right sign. So rev-vdW-DF2 missed our pass mark (0.2 eV and 25%, with differences under 50% off and 85% right in sign). Trends between faces are barely tested. No measured case had a halogen, a precursor or a large ligand, or was on Mo or a compound. In all 26 whole reactions that were checked against tabulated enthalpies (of metal halides, carbonyls and RuO₄), all four methods put the way from the gaseous precursor to the film too far uphill, by a mean 1.6 to 1.9 eV a molecule (47% to 57% of the mean size). Their spread doesn't show this error, and how it's shared among the steps is unknown."], "members": [{"member": "Ir(100)", "note": "Ir(cod)(Cp)* is taken as it lands from the gas, with no full bond from its Ir to the slab. A form with one may be much lower, and may be the one in which it lands on another face.", "rev-vdW-DF2": -3.32, "r²SCAN+rVV10": -3.62, "optB88-vdW": -3.33, "RPBE": -2.58}, {"member": "Ir(111)", "note": "Ir(cod)(Cp)* is taken as it lands from the gas, with no full bond from its Ir to the slab. A form with one may be much lower, and may be the one in which it lands on another face.", "rev-vdW-DF2": -2.09, "r²SCAN+rVV10": -2.41, "optB88-vdW": -1.99, "RPBE": -1.28}, {"member": "Ir(211)", "note": "Ir(cod)(Cp)* has a ring that lies on the slab, and holds its Ir by only one carbon, so it's well on the way to splitting.", "rev-vdW-DF2": -1.47, "r²SCAN+rVV10": -1.56, "optB88-vdW": -1.54, "RPBE": -2.21}], "agreement": {"margin": 0.05, "all methods but RPBE": {"on_each_member's_sign": {"agree": 3, "disagree": 0}, "on_each_pair's_order": {"agree": 3, "disagree": 0}}, "all methods": {"on_each_member's_sign": {"agree": 3, "disagree": 0}, "on_each_pair's_order": {"agree": 2, "disagree": 1}}, "r²SCAN+rVV10 against rev-vdW-DF2": {"on_each_member's_sign": {"agree": 3, "disagree": 0}, "on_each_pair's_order": {"agree": 3, "disagree": 0}, "mean_difference": -0.237, "mean_absolute_difference_as_percent_of_the_mean_size": 10.3, "mean_absolute_difference_in_changes_between_members_as_percent_of_their_mean_size": 12.4}, "optB88-vdW against rev-vdW-DF2": {"on_each_member's_sign": {"agree": 3, "disagree": 0}, "on_each_pair's_order": {"agree": 3, "disagree": 0}, "mean_difference": 0.00667, "mean_absolute_difference_as_percent_of_the_mean_size": 2.6, "mean_absolute_difference_in_changes_between_members_as_percent_of_their_mean_size": 9.2}, "RPBE against rev-vdW-DF2": {"on_each_member's_sign": {"agree": 3, "disagree": 0}, "on_each_pair's_order": {"agree": 2, "disagree": 1}, "mean_difference": 0.27, "mean_absolute_difference_as_percent_of_the_mean_size": 33.3, "mean_absolute_difference_in_changes_between_members_as_percent_of_their_mean_size": 83.8}}}, {"quantity": "the barrier, as the rise from the reactants to the highest of them, the top and the products, in eV", "methods_and_checks": ["Plane-wave PAW DFT. rev-vdW-DF2 made the structures and vibrations, from starts that learned potentials proposed, and r²SCAN+rVV10, optB88-vdW and RPBE are single points on those structures. optB88-vdW is close kin to rev-vdW-DF2, so their agreement shows little, and RPBE has no dispersion, so it binds large fragments too weakly. A star marks what is adsorbed. Each fragment is alone in its cell on a clean face, where a film that grows is crowded and rough. Energies are electronic, with no zero-point energy unless they say so. Against 15 barriers of small molecules on Ru, Rh, Ir and NiAl, derived from measurements (three are those of functionals that match molecular beams, one of them RPBE), the mean absolute error was 0.41 eV (46% of the mean size) in rev-vdW-DF2, 0.50 (55%) in r²SCAN+rVV10, 0.35 (39%) in optB88-vdW and 0.16 (18%) in RPBE. On average rev-vdW-DF2 put the 7 from the gas 0.56 eV (77%) too low, the 5 splittings on the surface 0.29 eV (31%) too low and the 3 recombinations 0.28 eV (22%) too high. In rev-vdW-DF2, 29 differences between them of over 0.2 eV (0.87 on average) were 58% off, and 86% had the right sign. So rev-vdW-DF2 missed our pass mark (0.2 eV and 25%, with differences under 50% off and 85% right in sign). RPBE met it. Trends between faces are barely tested. No measured case had a halogen, a precursor or a large ligand, or was on Mo or a silicide. In all 26 whole reactions that were checked against tabulated enthalpies (of metal halides, carbonyls and RuO₄), all four methods put the way from the gaseous precursor to the film too far uphill, by a mean 1.6 to 1.9 eV a molecule (47% to 57% of the mean size). Their spread doesn't show this error, and how it's shared among the steps is unknown."], "members": [{"member": "Ir(100)", "note": "On the lowest proposed path DFT couldn't converge this step's saddle, so the barrier is only an estimate, which may be too high or too low. Ir(cod)(Cp)* is taken as it lands from the gas, with no full bond from its Ir to the slab. A form with one may be much lower, and may be the one in which it lands on another face.", "r²SCAN+rVV10": 3.23, "optB88-vdW": 2.96, "RPBE": 3.77}, {"member": "Ir(111)", "note": "The reactants are still whole on both sides of this saddle, so it only changes how they're bound. Ir(cod)(Cp)* is taken as it lands from the gas, with no full bond from its Ir to the slab. A form with one may be much lower, and may be the one in which it lands on another face.", "rev-vdW-DF2": 1.73, "r²SCAN+rVV10": 1.73, "optB88-vdW": 1.75, "RPBE": 2.17}, {"member": "Ir(211)", "note": "The Ir–C distance is already 2.70 Å in the minimum before this saddle, which is past what counts as a bond. Ir(cod)(Cp)* has a ring that lies on the slab, and holds its Ir by only one carbon, so it's well on the way to splitting. On a rigid slab the saddle has no imaginary mode, so its lowest one is left out of the rates. ", "rev-vdW-DF2": 0.48, "r²SCAN+rVV10": 0.44, "optB88-vdW": 0.54, "RPBE": 0.25}]}]}